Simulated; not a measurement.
{"step": "Al(CH3CH(CH2)CH3)3* → Al(CH3CH(CH2)CH3)2* + CH3CH(CH2)CH3*", "covered_by": "(Cp)*, 5 in the cell, or 2.7 a nm²", "abbreviations": {"CH3CH(CH2)CH3": "isobutyl, C4H9", "Cp": "cyclopentadienyl, C5H5"}, "face": "θ-CuAl₂(001)", "about": "Part of a network of reactions for the thermal atomic layer deposition of CuAl2 on itself. The slab was cut from the crystal at rev-vdW-DF2's lattice (a = 6.044, c = 4.870 Å), and is 7.1 Å thick, with its lowest 55% of atoms held and Al outermost. In rev-vdW-DF2 it had the lowest surface energy of 29 endings of 9 low-index faces that aren't polar, each in its smallest cell, at chemical potentials midway between those of the film's equilibria with its two neighbouring solids. In rev-vdW-DF2's tests of this slab with Cl, CO and an adatom, a finer k-mesh than the energies' moved an energy of adsorption by up to 0.07 eV (5.8%), a wider cell (where the site was the same) by 0.02 eV (1.8%), and more held layers by 0.10 eV (8.0%), where the percentages are of those energies' mean size. The film is taken to be this form of the crystal, though it may grow in another, or be amorphous.", "method": "Plane-wave PAW DFT in our DFT code. rev-vdW-DF2 made the structures and vibrations, from starts that learned potentials proposed, and r²SCAN+rVV10, optB88-vdW and RPBE are single points on those structures. optB88-vdW is close kin to rev-vdW-DF2, so their agreement shows little. RPBE has no dispersion, so it binds large fragments too weakly, to the slab and to each other. A star marks what is adsorbed. Energies are electronic, with no zero-point energy unless they say so. PET-MAD ran with D3 dispersion. The slab is Al80Cu30, with its lowest 60 atoms held, in a cell of 1.83 nm² by 30 Å, with a dipole correction. Its k-mesh is 2×2 shifted for structures and 3×3 for energies, which are extrapolated from a Gaussian smearing of 0.2 eV. Each energy had a search for lower electronic states. rev-vdW-DF2's also tested for a magnet, and the other methods have spin only where it found one. In a bond or a structure the slab's atoms are marked (s) and the layer's (l), and z is from the slab's highest atom under the layer alone. Atoms count as bonded within 1.22 times the sum of their covalent radii plus 0.1 Å, and hollows of different stacking aren't told apart. Wavenumbers are with the slab held still, so by the reduced mass the stretch of a bond to one of its atoms is too low, by up to about half where that atom is much the lighter. The layer is held still too, so the stretch of a heavy atom's bond to one of its light atoms can be several times too low. The layer's copies are spectators, and whatever the equation names is added to them. Every structure has that same count, which stay whole on the slab but are arranged anew, and its energy is taken against the layer alone, as its own search arranged it, which needn't be the lowest way. What is added can squeeze the spectators into the rest of a small cell, which can cost more than on a wide face at this coverage. Only a metal atom that is added, bare or in a complex, may bond to spectators, and not if one of its ligands is their like. Any other bond to one counts as another species, and so as another step. Whether such a layer would form, or last at a process's temperature, isn't tested here. Each reactant and product is at its lowest found, in a cell of its own with the whole layer. But Al(CH3CH(CH2)CH3)3* was sought by landing the free molecule, so a lower form may lie behind a barrier. A path may pass through such a form, and the values still count from the given one.", "the_layer_alone_in_rev-vdW-DF2": {"copies_by_their_bonds": {"C to 1 Al (×3)": 4, "C to 1 Al (×2)": 1}}, "search": "The learned potential PET-MAD began 18 scans and 40 guesses with the bonds half made, tried tops in 64 further arrangements of the spectators, and refined the lowest. DFT tried 2 of its lowest paths, and a lower one may exist. Moves between sites, of the spectators too, are taken to be faster than the step.", "known_errors": ["Against 15 barriers of small molecules on Ru, Rh, Ir and NiAl, derived from measurements (three are those of functionals that match molecular beams, one of them RPBE), the mean absolute error was 0.41 eV (46% of the mean size) in rev-vdW-DF2, 0.50 (55%) in r²SCAN+rVV10, 0.35 (39%) in optB88-vdW and 0.16 (18%) in RPBE. On average rev-vdW-DF2 put the 7 from the gas 0.56 eV (77%) too low, the 5 splittings on the surface 0.29 eV (31%) too low and the 3 recombinations 0.28 eV (22%) too high. In rev-vdW-DF2, 29 differences between them of over 0.2 eV (0.87 on average) were 58% off, and 86% had the right sign. So rev-vdW-DF2 missed our pass mark (0.2 eV and 25%, with differences under 50% off and 85% right in sign). RPBE met it. Trends between faces are barely tested. No measured case had a halogen, a precursor or a large ligand, or was on Mo or a silicide.", "In all 26 whole reactions that were checked against tabulated enthalpies (of metal halides, carbonyls and RuO₄), all four methods put the way from the gaseous precursor to the film too far uphill, by a mean 1.6 to 1.9 eV a molecule (47% to 57% of the mean size). Their spread doesn't show this error, and how it's shared among the steps is unknown.", "That check is of clean faces. Among spectators only two values were checked, water's binding among O on Ru and CO's barrier to burning among O on Rh (with 0.44 of a layer, against the measured 0.5), and the mean absolute error was 0.18 eV (20% of the mean size) in rev-vdW-DF2, 0.33 (37%) in r²SCAN+rVV10, 0.18 (21%) in optB88-vdW and 0.27 (30%) in RPBE. These are too few for a pass.", "A lower arrangement may exist. A fragment that is no step's reactant has seldom had such a start.", "Of 161 random states and tops on covered faces, a search twice as long from another seed found one lower by over 0.1 eV for 29 (18%), by 1.12 eV at most, and only a higher one for 25. It found one for 1 of the 2 that had none.", "In 14 random cases with no spin in the narrower cells, VASP's r²SCAN+rVV10 gave the saddles' heights over their two ends within 0.008 eV of this program's on average (1.0% of their mean size), and 0.04 eV at worst."], "outcome": "The top is a saddle that was converged on DFT's forces, with a negative curvature along its mode. DFT relaxations from its two sides gave the structures before and after it. Those could stop at 0.05 eV/Å, so either may be a shelf and no true minimum.", "top_above_the_reactants_eV": {"covered": {"rev-vdW-DF2": 1.63, "r²SCAN+rVV10": 1.66, "optB88-vdW": 1.6, "RPBE": 2.23, "range": "0.63 eV, 35% of their mean size (0.06 eV without RPBE)"}}, "top_above_the_free_molecule_eV": {"covered": {"rev-vdW-DF2": 0.41, "r²SCAN+rVV10": 0.32, "optB88-vdW": 0.08, "RPBE": 2.78, "range": "2.70 eV, 301% of their mean size (0.33 eV without RPBE)", "signs": "agree"}}, "rates": {"about": "By transition-state theory, at kT/h over the highest in free energy of the top and the two sides, with no tunnelling, diffusion or count of equivalent paths. Where two fragments meet, a constant is per site, and is to be multiplied by both coverages. The adsorbate's atoms vibrate harmonically on a rigid slab, with imaginary modes and those under 50 cm⁻¹ raised to that, which understates the entropy of what is loosely bound. They leave out the layer's own vibrations and the entropy of its arrangements. The products apart have no energy here, so no rise to them is counted.", "°C": [200, 300, 400], "forward": {"rev-vdW-DF2_zero_point_change_to_the_top_eV": -0.01, "rev-vdW-DF2_prefactor_over_the_top_at_300_°C_per_s": "2.6e+12", "log10_rate_constant_per_s": {"rev-vdW-DF2": [-4.8, -1.8, 0.3], "r²SCAN+rVV10": [-5.2, -2.1, 0.1], "optB88-vdW": [-4.6, -1.6, 0.5], "RPBE": [-11.3, -7.1, -4.2], "range": [6.7, 5.5, 4.7], "range_without_RPBE": [0.6, 0.5, 0.4]}}, "from_the_gas": {"about": "Of an ideal gas that is trapped at every collision, and then either leaves or takes this step, on 15 sites a nm². It assumes a free way to where the path begins, which may be a ready hole in the layer, so the real chance may be orders of magnitude lower.", "collisions_per_site_and_s_at_10_Pa": [5700.0, 5200.0, 4800.0], "log10_chance_per_collision_if_the_way_in_is_free": {"rev-vdW-DF2": [-12.1, -11.1, -10.4], "r²SCAN+rVV10": [-11.2, -10.3, -9.7], "optB88-vdW": [-8.6, -8.2, -7.9], "RPBE": [-37.3, -31.9, -28.1], "range": [28.7, 23.7, 20.2], "range_without_RPBE": [3.5, 2.9, 2.5]}}}, "in_rev-vdW-DF2": {"apart": {"Al(CH3CH(CH2)CH3)3*": "it lies clear of the slab; Al to a spectator's C", "CH3CH(CH2)CH3*": "C to 1 Al"}, "along_the_path": {"before": {"eV_against_the_top_on_the_structures_mesh": -1.25, "parting_Al1–C28_Å": 2.01, "bonded": "it lies clear of the slab"}, "top": {"eV_against_the_top_on_the_structures_mesh": 0.0, "parting_Al1–C28_Å": 2.54, "bonded": "no bond to the slab; Al to a spectator's C"}, "after": {"eV_against_the_top_on_the_structures_mesh": -0.47, "parting_Al1–C28_Å": 4.19, "bonded": "C to 1 Al; Al to a spectator's C"}}, "at_the_top": {"bonds_to_the_slab_Å": "none, and the nearest contact is 2.57 Å", "own_bonds_Å": {"Al1–C2": 1.99, "C2–C5": 1.54, "C5–C7": 1.53, "C5–C11": 1.53, "Al1–C15": 2.0, "C15–C18": 1.54, "C18–C20": 1.53, "C18–C24": 1.53, "Al1–C28": 2.54, "C28–C31": 1.53, "C31–C33": 1.53, "C31–C37": 1.53}, "bader_charge_e": 0.19, "bader_charges_e": {"Al1": 2.18, "C2": -0.66, "C5": 0.09, "C7": 0.02, "C11": 0.03, "C15": -0.67, "C18": 0.1, "C20": 0.02, "C24": 0.02, "C28": -0.6, "C31": 0.09, "C33": 0.02, "C37": 0.02}, "work_function_eV": {"the_layer_alone": 4.18, "with_it": 4.14}, "wavenumbers_cm-1": "348i 23 38 50 53 64 73 79 87 97 126 131 134 148 151 170 171 218 234 241 247 261 279 290 311 327 344 362 373 376 400 408 438 475 524 538 615 638 653 697 793 796 803 892 894 900 924 924 937 939 940 948 953 1000 1023 1032 1049 1094 1140 1144 1162 1164 1168 1170 1189 1204 1283 1297 1299 1304 1308 1326 1340 1343 1344 1350 1358 1363 1378 1385 1397 1430 1431 1435 1436 1438 1439 1447 1449 1450 1453 1455 1458 2860 2873 2879 2886 2913 2923 2924 2928 2934 2943 2950 2959 2977 2985 2985 2985 2986 2988 2988 2994 2997 2997 3000 3009 3014 3019 3096", "to_the_nearest_spectators_Å": ["Al1–C(l) 2.10", "H32–H(l) 1.74", "H36–H(l) 2.11"], "structure_Å": "Al1 0.00 0.00 4.17; C2 1.69 -0.18 5.22; H3 2.56 -0.30 4.54; H4 1.87 0.78 5.73; C5 1.72 -1.30 6.27; H6 0.85 -1.18 6.95; C7 1.63 -2.69 5.64; H8 0.68 -2.84 5.10; H9 2.46 -2.84 4.93; H10 1.70 -3.48 6.41; C11 2.98 -1.20 7.14; H12 3.88 -1.32 6.51; H13 3.05 -0.22 7.63; H14 3.01 -1.97 7.92; C15 -1.69 0.13 5.23; H16 -2.12 1.13 5.08; H17 -1.25 0.17 6.25; C18 -2.87 -0.87 5.25; H19 -3.41 -0.72 6.21; C20 -3.88 -0.56 4.15; H21 -3.45 -0.69 3.14; H22 -4.76 -1.23 4.22; H23 -4.24 0.48 4.23; C24 -2.40 -2.33 5.24; H25 -3.25 -3.03 5.32; H26 -1.85 -2.57 4.31; H27 -1.73 -2.53 6.09; C28 0.25 2.09 2.75; H29 1.17 1.51 2.62; H30 -0.71 1.64 2.48; C31 0.28 3.31 3.68; H32 0.22 4.21 3.06; C33 1.59 3.41 4.47; H34 1.57 2.73 5.34; H35 1.73 4.44 4.85; H36 2.47 3.15 3.87; C37 -0.90 3.42 4.65; H38 -1.87 3.25 4.16; H39 -0.80 2.71 5.49; H40 -0.92 4.43 5.09; C(l) 0.16 -1.13 2.40; H(l) 0.30 5.81 2.37; H(l) 3.64 2.57 2.21"}}, "notes": ["On the clean face's lowest proposed path DFT found no saddle, as it only falls towards the products, so there is no top to compare.", "Al(CH3CH(CH2)CH3)3* is bound differently on the clean face (Al to 2 Al; C to 1 Al), so the two faces' values are of unlike states.", "In RPBE the reactant lies above the free molecule at this structure, so barriers and rates from that state mean little there."], "doubts": ["Some of these results are doubtful; see the notes after them."], "notes_on_the_results": {"doubts": ["In rev-vdW-DF2 1 of 4 starts of Al(CH3CH(CH2)CH3)3* on the clean face didn't stay as they were. The lowest of those became Al(CH3CH(CH2)CH3)2* + CH3CH(CH2)CH3*, 0.08 eV above the given state, which may be short-lived."]}, "run_times": ["a search for a fragment's layers with the learned potential PET-MAD (260 atoms): 10,960 s on 16 vCPUs (AMD EPYC).", "anneals by molecular dynamics, and relaxations with a learned potential, and not DFT (160 atoms): 106 s on one shared H100.", "relaxations with a learned potential, and not DFT (160 atoms): 2 s on one shared H100.", "rev-vdW-DF2 relaxation of a slab in our DFT code, 5 runs (160 atoms): 203 to 785 s each on 16 vCPUs (AMD EPYC, Intel Xeon).", "rev-vdW-DF2 single point on a slab in our DFT code, with a search for lower electronic states, 3 runs (160 atoms): 45 to 363 s each on 16 vCPUs (AMD EPYC).", "a search for a fragment's poses with the learned potential PET-MAD (150 atoms): 2,524 s on 16 vCPUs (AMD EPYC).", "a search for a step's saddles with the learned potential PET-MAD, 2 runs (150 to 200 atoms): 2,842 to 4,060 s each on 16 vCPUs (AMD EPYC).", "a search for a fragment's poses among spectators with the learned potential PET-MAD (200 atoms): 2,330 s on 16 vCPUs (AMD EPYC).", "rev-vdW-DF2 search for a saddle and its ends in our DFT code, with the learned potential PET-MAD choosing the steps (200 atoms): 3,246 s on 16 vCPUs (Intel Xeon).", "r²SCAN+rVV10 single point on a slab in our DFT code, with a search for lower electronic states, 2 runs (160 to 200 atoms): 314 to 347 s each on 16 vCPUs (AMD EPYC).", "optB88-vdW single point on a slab in our DFT code, with a search for lower electronic states, 2 runs (160 to 200 atoms): 98 to 101 s each on 16 vCPUs (AMD EPYC).", "RPBE single point on a slab in our DFT code, with a search for lower electronic states, 2 runs (160 to 200 atoms): 199 s each on 16 vCPUs (Intel Xeon).", "a run of our DFT code that needed more memory (200 atoms): 573 s on 16 vCPUs (Intel Xeon).", "rev-vdW-DF2 single point on a slab in our DFT code, with a search for lower electronic states (200 atoms): 446 s on 32 vCPUs (Intel Xeon).", "rev-vdW-DF2 force constants of an adsorbate by finite differences in our DFT code, 7 runs (200 atoms): 902 to 4,094 s each on 16 vCPUs (AMD EPYC, Intel Xeon)."]}